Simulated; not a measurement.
{"formula": "Nb2OsB2", "space_group": "P4/mnc", "property": "pair of antisites", "of": {"defect": "Nb and Os on each other's sites", "charge": 0}, "method": {"name": "r²SCAN supercell, relaxed in a fixed cell", "program": "dft", "known_error": "It wasn't checked against measurement; in our tests larger cells changed it by up to 0.52 eV, and may change it by more where the two atoms aren't neighbours or leave their sites."}, "notes": ["Two nearby atoms of unlike elements, from among B, Nb and Os, were exchanged in a supercell of 80 atoms that repeats every 10.8 Å, and all atoms were relaxed in the fixed cell.", "The values leave out spin–orbit coupling."], "structure": {"cell": {"a": 5.899, "c": 6.864}, "sites": [["Nb", "8h", 0.1643, 0.3137, 0], ["Os", "4e", 0, 0, 0.2798], ["B", "8g", 0.114, 0.614, 0.25]], "relaxed_in": "r²SCAN", "starting_structure": "a calculated one from the Materials Project"}, "values": {"energy_to_exchange_two_nearby_atoms_eV": 2.07}, "ground_state": {"method": "r²SCAN", "program": "dft", "energy_above_hull_meV_per_atom": 24, "magnetic_order": "none"}, "notes_on_the_results": {"notes": ["The cheapest pair that stays exchanged is Nb–Os (2.72 Å), whose exchange takes 2.07 eV.", "The mean distance to the atoms that were nearest to each site goes from 2.45 to 2.42 Å with Os on Nb's site (6 B, which end at 2.21 to 2.61 Å) and from 2.38 to 2.46 Å with Nb on Os's site (4 B). The only distance that shortens by 0.4 Å or more, to under 3.6 Å, is Nb–Os, from 3.84 to 3.33 Å.", "A learned potential (PET-OMat) gave DFT its first guesses, and found no other low minimum by pushing the atoms around this pair, leaving aside any in which it goes back. Also relaxed: Nb–Os (2.84 Å), 0.13 eV higher; B–Nb (4.61 Å), 5.39 eV higher; B–Nb (4.46 Å), 5.42 eV higher; B–Nb (4.04 Å), 6.53 eV higher. Part of that comparison is only on the relaxation's coarser k-points. B–Nb (2.41 Å), B–Nb (2.46 Å) and B–Nb (2.48 Å) don't count, since on relaxing one of the two atoms goes back to its own site. Further pairs were relaxed only with that potential, which puts B–Os (2.38 Å), B–Nb (4.62 Å) and B–Nb (4.48 Å) higher, though it can misrank them."]}, "run_times": {"this_property": ["The learned potential PET-OMat, relaxations of a supercell with an antisite pair, 2 runs (80 atoms): 47 s (6 defect positions) and 51 s (5 defect positions) on 16 vCPUs (AMD EPYC).", "r²SCAN relaxation in a fixed cell, 10 runs (80 atoms, 16 k-points): from 57 s (5 steps) to 2.5 min (14 steps) on 16 vCPUs (AMD EPYC), summing to 16 min.", "r²SCAN single point, 21 runs: from 10 s (20 atoms, 768 k-points) to 5.4 min (80 atoms, 192 k-points) on 16 vCPUs, summing to 45 min.", "r²SCAN single point (20 atoms, 64 k-points): 13 s on 4 vCPUs (AMD EPYC).", "Together these used 17 vCPU-hours.", "Its runs, timed or not, include those on the perfect crystal."]}}